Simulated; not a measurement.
{"series": "Core levels after adsorption of TiCl4 on metals with adsorbed O", "what_changes": "the metal, with its usual cover of O", "about": "These values are gathered from the members' own records, and the series may have further members that aren't given here. A pair of members is compared in the methods that have both. The methods disagree on it if two put it in opposite orders, each by more than any stated margin, and it's otherwise too close to tell if one is within that margin. Signs are counted likewise. A percentage is null where the mean size is within the margin. Agreement between methods doesn't show that they're right.", "quantities": [{"quantity": "Ti 2p3/2 binding energy from the Fermi level, in eV", "methods_and_checks": ["Plane-wave PAW DFT in VASP 6.6.1, as the difference of total energies with and without a core hole, corrected on a surface for the hole's periodic images. Each functional takes the same structure, which r²SCAN+rVV10 in our DFT code relaxed, mostly from a learned potential's proposal. Each element's binding energies are tied to one measured line, so the functionals' agreement on their size shows little, and it's their changes between members that test them. The runs have a frozen core, and on our test molecules r²SCAN's 2p shifts of Al, Si, P and S were on average 6 to 7% larger than all-electron PySCF's, by up to 0.6 eV, and some metals' were off by as large a share or more. A small shift whose initial- and final-state parts nearly cancel can be off by a larger one. A member with unlike atoms of an element gives the sort that its note names. Unless the quantity names an element, that atom can be of another element from one member to the next, as the one that binds comes first. Outside metals each face has its own zero, its vacuum level, so a change of binding energy between faces includes that of their potentials, and spectra wouldn't show it as it stands. Members can differ in their site and coverage, and their own records have the known errors."], "members": [{"member": "Mo(110), with half a layer of O in threefold hollows (2×1)", "note": "2p3/2 of Ti in TiCl4, bonded to 4 Cl, and to 2 O of the surface; its own record has a doubt; its sort is unchecked against measurements. The runs have no spin, and for such a Ti cases with and without spin compare poorly.", "RPBE": 455.68, "PBEsol": 455.66}, {"member": "Ru(0001), with a quarter layer of O in hcp hollows (2×2)", "note": "2p3/2 of Ti in TiCl4, bonded to 4 Cl, and to O and Ru of the surface; its own record has a doubt; its sort is unchecked against measurements. The runs have no spin, and for such a Ti cases with and without spin compare poorly.", "RPBE": 455.34, "PBEsol": 455.28}, {"member": "Ir(111), with a quarter layer of O in fcc hollows (2×2)", "note": "2p3/2 of Ti in TiCl4, bonded to 4 Cl, and to O of the surface; its own record has a doubt; its sort is unchecked against measurements. The runs have no spin, and for such a Ti cases with and without spin compare poorly.", "RPBE": 455.63, "PBEsol": 455.58}]}, {"quantity": "shift from free TiCl4's Ti bonded to 4 Cl, in eV", "methods_and_checks": ["Plane-wave PAW DFT in VASP 6.6.1, as the difference of total energies with and without a core hole, corrected on a surface for the hole's periodic images. Each functional takes the same structure, which r²SCAN+rVV10 in our DFT code relaxed, mostly from a learned potential's proposal. Each element's binding energies are tied to one measured line, so the functionals' agreement on their size shows little, and it's their changes between members that test them. The runs have a frozen core, and on our test molecules r²SCAN's 2p shifts of Al, Si, P and S were on average 6 to 7% larger than all-electron PySCF's, by up to 0.6 eV, and some metals' were off by as large a share or more. A small shift whose initial- and final-state parts nearly cancel can be off by a larger one. A member with unlike atoms of an element gives the sort that its note names. Unless the quantity names an element, that atom can be of another element from one member to the next, as the one that binds comes first. Outside metals each face has its own zero, its vacuum level, so a change of binding energy between faces includes that of their potentials, and spectra wouldn't show it as it stands. Members can differ in their site and coverage, and their own records have the known errors."], "members": [{"member": "Mo(110), with half a layer of O in threefold hollows (2×1)", "note": "2p3/2 of Ti in TiCl4, bonded to 4 Cl, and to 2 O of the surface; counted from free TiCl4's Ti bonded to 4 Cl; its own record has a doubt; its sort is unchecked against measurements. The runs have no spin, and for such a Ti cases with and without spin compare poorly.", "RPBE": -4.01, "PBEsol": -3.73}, {"member": "Ru(0001), with a quarter layer of O in hcp hollows (2×2)", "note": "2p3/2 of Ti in TiCl4, bonded to 4 Cl, and to O and Ru of the surface; counted from free TiCl4's Ti bonded to 4 Cl; its own record has a doubt; its sort is unchecked against measurements. The runs have no spin, and for such a Ti cases with and without spin compare poorly.", "RPBE": -4.24, "PBEsol": -3.97}, {"member": "Ir(111), with a quarter layer of O in fcc hollows (2×2)", "note": "2p3/2 of Ti in TiCl4, bonded to 4 Cl, and to O of the surface; counted from free TiCl4's Ti bonded to 4 Cl; its own record has a doubt; its sort is unchecked against measurements. The runs have no spin, and for such a Ti cases with and without spin compare poorly.", "RPBE": -3.5, "PBEsol": -3.24}]}, {"quantity": "Cl 2p3/2 binding energy from the Fermi level, in eV", "methods_and_checks": ["Plane-wave PAW DFT in VASP 6.6.1, as the difference of total energies with and without a core hole, corrected on a surface for the hole's periodic images. Each functional takes the same structure, which r²SCAN+rVV10 in our DFT code relaxed, mostly from a learned potential's proposal. Each element's binding energies are tied to one measured line, so the functionals' agreement on their size shows little, and it's their changes between members that test them. The runs have a frozen core, and on our test molecules r²SCAN's 2p shifts of Al, Si, P and S were on average 6 to 7% larger than all-electron PySCF's, by up to 0.6 eV, and some metals' were off by as large a share or more. A small shift whose initial- and final-state parts nearly cancel can be off by a larger one. A member with unlike atoms of an element gives the sort that its note names. Unless the quantity names an element, that atom can be of another element from one member to the next, as the one that binds comes first. Outside metals each face has its own zero, its vacuum level, so a change of binding energy between faces includes that of their potentials, and spectra wouldn't show it as it stands. Members can differ in their site and coverage, and their own records have the known errors."], "members": [{"member": "Mo(110), with half a layer of O in threefold hollows (2×1)", "note": "2p3/2 of Cl in TiCl4, bonded to Ti, and to 3 Mo of the surface; its own record has a doubt; its sort is unchecked against measurements", "r²SCAN": 199.07, "RPBE": 199.07, "PBEsol": 199.12}, {"member": "Ru(0001), with a quarter layer of O in hcp hollows (2×2)", "note": "2p3/2 of Cl in TiCl4, bonded to Ti, and to 3 Ru of the surface; its own record has a doubt; its sort is unchecked against measurements", "r²SCAN": 198.86, "RPBE": 198.9, "PBEsol": 198.96}, {"member": "Ir(111), with a quarter layer of O in fcc hollows (2×2)", "note": "2p3/2 of Cl in TiCl4, bonded to Ti, and to Ir of the surface; its own record has a doubt; its sort is unchecked against measurements", "r²SCAN": 198.07, "RPBE": 198.14, "PBEsol": 198.18}], "agreement": {"margin": 0.1, "all methods": {"on_each_member's_sign": {"agree": 3, "disagree": 0}, "on_each_pair's_order": {"agree": 3, "disagree": 0}}, "RPBE against r²SCAN": {"on_each_member's_sign": {"agree": 3, "disagree": 0}, "on_each_pair's_order": {"agree": 3, "disagree": 0}, "mean_difference": 0.0367, "mean_absolute_difference_as_percent_of_the_mean_size": 0.0, "mean_absolute_difference_in_changes_between_members_as_percent_of_their_mean_size": 7.0}, "PBEsol against r²SCAN": {"on_each_member's_sign": {"agree": 3, "disagree": 0}, "on_each_pair's_order": {"agree": 3, "disagree": 0}, "mean_difference": 0.0867, "mean_absolute_difference_as_percent_of_the_mean_size": 0.0, "mean_absolute_difference_in_changes_between_members_as_percent_of_their_mean_size": 6.0}}}, {"quantity": "shift from free TiCl4's Cl bonded to Ti, in eV", "methods_and_checks": ["Plane-wave PAW DFT in VASP 6.6.1, as the difference of total energies with and without a core hole, corrected on a surface for the hole's periodic images. Each functional takes the same structure, which r²SCAN+rVV10 in our DFT code relaxed, mostly from a learned potential's proposal. Each element's binding energies are tied to one measured line, so the functionals' agreement on their size shows little, and it's their changes between members that test them. The runs have a frozen core, and on our test molecules r²SCAN's 2p shifts of Al, Si, P and S were on average 6 to 7% larger than all-electron PySCF's, by up to 0.6 eV, and some metals' were off by as large a share or more. A small shift whose initial- and final-state parts nearly cancel can be off by a larger one. A member with unlike atoms of an element gives the sort that its note names. Unless the quantity names an element, that atom can be of another element from one member to the next, as the one that binds comes first. Outside metals each face has its own zero, its vacuum level, so a change of binding energy between faces includes that of their potentials, and spectra wouldn't show it as it stands. Members can differ in their site and coverage, and their own records have the known errors."], "members": [{"member": "Mo(110), with half a layer of O in threefold hollows (2×1)", "note": "2p3/2 of Cl in TiCl4, bonded to Ti, and to 3 Mo of the surface; counted from free TiCl4's Cl bonded to Ti; its own record has a doubt; its sort is unchecked against measurements", "r²SCAN": -1.86, "RPBE": -1.94, "PBEsol": -1.75}, {"member": "Ru(0001), with a quarter layer of O in hcp hollows (2×2)", "note": "2p3/2 of Cl in TiCl4, bonded to Ti, and to 3 Ru of the surface; counted from free TiCl4's Cl bonded to Ti; its own record has a doubt; its sort is unchecked against measurements", "r²SCAN": -1.95, "RPBE": -1.99, "PBEsol": -1.76}, {"member": "Ir(111), with a quarter layer of O in fcc hollows (2×2)", "note": "2p3/2 of Cl in TiCl4, bonded to Ti, and to Ir of the surface; counted from free TiCl4's Cl bonded to Ti; its own record has a doubt; its sort is unchecked against measurements", "r²SCAN": -2.25, "RPBE": -2.3, "PBEsol": -2.11}], "agreement": {"margin": 0.1, "all methods": {"on_each_member's_sign": {"agree": 3, "disagree": 0}, "on_each_pair's_order": {"agree": 2, "disagree": 0, "too_close_to_tell": 1}}, "RPBE against r²SCAN": {"on_each_member's_sign": {"agree": 3, "disagree": 0}, "on_each_pair's_order": {"agree": 2, "disagree": 0, "too_close_to_tell": 1}, "mean_difference": -0.0567, "mean_absolute_difference_as_percent_of_the_mean_size": 2.8, "mean_absolute_difference_in_changes_between_members_as_percent_of_their_mean_size": 10.3}, "PBEsol against r²SCAN": {"on_each_member's_sign": {"agree": 3, "disagree": 0}, "on_each_pair's_order": {"agree": 2, "disagree": 0, "too_close_to_tell": 1}, "mean_difference": 0.147, "mean_absolute_difference_as_percent_of_the_mean_size": 7.3, "mean_absolute_difference_in_changes_between_members_as_percent_of_their_mean_size": 20.5}}}, {"quantity": "shift from the substrate's own line, of a surface atom that the species has changed, in eV", "methods_and_checks": ["Plane-wave PAW DFT in VASP 6.6.1, as the difference of total energies with and without a core hole, corrected on a surface for the hole's periodic images. Each functional takes the same structure, which r²SCAN+rVV10 in our DFT code relaxed, mostly from a learned potential's proposal. Each element's binding energies are tied to one measured line, so the functionals' agreement on their size shows little, and it's their changes between members that test them. The runs have a frozen core, and on our test molecules r²SCAN's 2p shifts of Al, Si, P and S were on average 6 to 7% larger than all-electron PySCF's, by up to 0.6 eV, and some metals' were off by as large a share or more. A small shift whose initial- and final-state parts nearly cancel can be off by a larger one. A member with unlike atoms of an element gives the sort that its note names. Unless the quantity names an element, that atom can be of another element from one member to the next, as the one that binds comes first. Outside metals each face has its own zero, its vacuum level, so a change of binding energy between faces includes that of their potentials, and spectra wouldn't show it as it stands. Members can differ in their site and coverage, and their own records have the known errors."], "members": [{"member": "Mo(110), with half a layer of O in threefold hollows (2×1)", "note": "3d5/2 of surface Mo bonded to O and 10 Mo, and to Cl of the species; its own record has a doubt; its sort is unchecked against measurements", "r²SCAN": 0.19, "RPBE": 0.15, "PBEsol": 0.15}, {"member": "Ru(0001), with a quarter layer of O in hcp hollows (2×2)", "note": "3d5/2 of surface Ru bonded to 9 Ru, and to Cl of the species; its own record has a doubt; its sort is unchecked against measurements", "r²SCAN": -0.27, "RPBE": -0.24, "PBEsol": -0.22}, {"member": "Ir(111), with a quarter layer of O in fcc hollows (2×2)", "note": "4f7/2 of surface Ir bonded to 9 Ir, and to Cl of the species; its own record has a doubt; its sort is unchecked against measurements", "r²SCAN": -0.32, "RPBE": -0.32, "PBEsol": -0.3}], "agreement": {"margin": 0.1, "all methods": {"on_each_member's_sign": {"agree": 3, "disagree": 0}, "on_each_pair's_order": {"agree": 2, "disagree": 0, "too_close_to_tell": 1}}, "RPBE against r²SCAN": {"on_each_member's_sign": {"agree": 3, "disagree": 0}, "on_each_pair's_order": {"agree": 2, "disagree": 0, "too_close_to_tell": 1}, "mean_difference": -0.00333, "mean_absolute_difference_as_percent_of_the_mean_size": 9.0, "mean_absolute_difference_in_changes_between_members_as_percent_of_their_mean_size": 13.7}, "PBEsol against r²SCAN": {"on_each_member's_sign": {"agree": 3, "disagree": 0}, "on_each_pair's_order": {"agree": 2, "disagree": 0, "too_close_to_tell": 1}, "mean_difference": 0.01, "mean_absolute_difference_as_percent_of_the_mean_size": 14.1, "mean_absolute_difference_in_changes_between_members_as_percent_of_their_mean_size": 17.6}}}]}